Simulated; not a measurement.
{"formula": "SrPd2Ge", "space_group": "R-3m", "property": "plasma frequency and Fermi velocity", "method": {"name": "r²SCAN", "program": "The DFT code and BoltzTraP2 26.3.1", "known_error": "In our tests on 28 metals, its plasma frequencies missed the measured ones by 13% in the median and were mostly too high, most of all in the magnets Fe and FeSn, at 1.7 and 2.6 times the measured."}, "notes": ["BoltzTraP2 interpolated the bands from 638 irreducible k-points. The sums over the Fermi surface are at 300 K, without spin–orbit coupling. The plasma frequency is Drude's, unscreened. All electrons are taken to have one mean free path λ, which isn't calculated. Correlations that make electrons heavier are left out."], "values": {"plasma_frequency_eV": 6.24, "rms_fermi_velocity_1e5_m_per_s": 8.23, "resistivity_times_mean_free_path_1e-16_ohm_m2": 11.1, "lowest_plasma_frequency_eV": 2.29, "highest_plasma_frequency_eV": 7.48, "resistivity_times_mean_free_path_along_best_axis_1e-16_ohm_m2": 7.87, "resistivity_times_mean_free_path_along_worst_axis_1e-16_ohm_m2": 64.3}, "structure": {"cell": {"a": 4.374, "c": 15.834}, "sites": [["Sr", "3a", 0, 0, 0], ["Pd", "6c", 0, 0, 0.1981], ["Ge", "3b", 0, 0, 0.5]], "relaxed_in": "r²SCAN", "starting_structure": "a calculated one from the Alexandria database"}, "ground_state": {"method": "r²SCAN", "program": "dft", "energy_above_hull_meV_per_atom": 45, "magnetic_order": "none"}, "notes_on_the_results": {"notes": ["The plasma frequency is 7.48 eV in the ab plane and 2.29 along c, with a root mean square of 6.24. On their own k-mesh, these sums have 0.48 states per eV and atom at the Fermi level.", "The resistivity times λ is 7.87 × 10⁻¹⁶ Ω m² in the ab plane and 64.3 along c, with a harmonic mean of 11.1.", "The remaining notes are on the crystal's structure and ground state.", "Another structure of this formula, one from Alexandria in space group Pnma, lies 40 meV per atom below the crystal."]}, "run_times": {"this_property": ["r²SCAN single point with band energies, 4 runs (4 atoms, 675 k-points): from 13 s (bands at 101 k-points) to 28 s (bands at 320 k-points) on 4 vCPUs (Intel Xeon), summing to 87 s.", "r²SCAN single point with band energies (4 atoms, 675 k-points, bands at 638 k-points): 9 s on 16 vCPUs (Intel Xeon).", "BoltzTraP2, band interpolation and Boltzmann transport, 3 runs (4 atoms, 3 bands): from 7 s (101 irreducible k-points) to 8 s (264 irreducible k-points) on 4 vCPUs (Intel Xeon), summing to 22 s.", "Together these used 9.7 vCPU-minutes."]}}